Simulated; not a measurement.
{"material": "Fm-3m ScAs(100) on P-6m2 MoC(10-10)", "family": "joints between two conductors", "design": {"substrate": "MoC", "film": "ScAs", "fit": 1}, "method": "One abrupt interface between two stoichiometric slabs in vacuum, at 0 K, with the film strained to the substrate. Indices are on the axes of each space group's standard setting. Each crystal was relaxed beforehand in r²SCAN+rVV10 in VASP. The learned potential PET-MAD ranked its faces and endings, and with D3 chose the arrangement, and but for magnetic metals and some other magnets set the film's thinning and inner displacements and each slab's far face, which DFT holds as they are. r²SCAN+rVV10 in our DFT code (PAW, 480 eV, dipole correction) relaxed up to 6 Å on each side of the interface, and the same atoms of each slab alone, for up to three pairs of endings. The values are those of the pair with the highest work of separation less the cost of its two cuts, which is the potential's less what the bare slabs gain in DFT.", "check_against_measurements": {"summary": "The works were compared with published values for 30 pairs. The 6 pairs of solid elements, whose values rest on estimated surface energies, were 0.27 J/m² off (root mean square), but the 24 of a metal on a carbide, nitride or boride, mostly measured as liquid drops and then raised by 28% (the median by which the solid metals' calculated surface energies exceed their liquids' measured surface tensions), were 1.3 J/m² too high on average, and their differences hardly beat predicting none (1.15 against 1.26 J/m²). The work functions of 41 faces, nearly all of elements, were 0.31 eV off, and 0.11 eV too low on average. Works between other compounds, and the distance, are unchecked. About a fifth of the library was added after this comparison: most of its magnets, ordered alloys and semimetals, every crystal of over 24 atoms, and those with Pr, Nd or a noble gas.", "properties": {"work of separation": {"bar": "missed, with an error in a change of 1.18 J/m², against a bar of 0.45 and 1.44 for predicting no change", "least_change_taken_as_resolved": "1.45 J/m²"}, "contact potential": {"bar": "missed, with an error in a change of 0.41 eV, against a bar of 0.30 and 0.82 for predicting no change", "least_change_taken_as_resolved": "0.45 eV"}}}, "warnings": ["Nothing tests how far the two crystals would react in time, or whether this interface could be grown. Other faces, endings or oxygen contents can give very different values."], "caution": "Some of these results are doubtful; see the notes after them.", "substrate": {"formula": "MoC", "space_group": "P-6m2", "lattice_lengths_A": [2.909, 2.909, 2.82], "face": "(10-10)", "cells_in_the_ending": 1, "outer_planes_before_relaxing": "C, Mo at 0.8 Å, C at 2.5 Å", "on_the_relaxed_bare_face": "each element's outermost atom lies at a depth of 0.0 Å for C and 0.6 Å for Mo", "bare_work_function_eV": 5.37}, "film": {"formula": "ScAs", "space_group": "Fm-3m", "lattice_lengths_A": [5.47, 5.47, 5.47], "face": "(100)", "cells_in_the_ending": 1, "outer_planes_before_relaxing": "ScAs, ScAs at 2.7 Å", "on_the_relaxed_bare_face": "each element's outermost atom lies at a depth of 0.0 Å for As and 0.2 Å for Sc", "note": "The lattice lengths are the unstrained crystal's, and the bare levels the strained film's.", "bare_work_function_eV": 4.34}, "fit": "5 cells of ScAs(100) on 9 of MoC(10-10), with [031] along [0001], in 73.8 Å² and 140 atoms; the film is strained by +0.9% and −2.2% in the plane and +0.5% along its normal", "values": {"work_of_separation_J_per_m2": 1.97, "shortest_distance_across_A": 2.01, "contact_potential_eV": -1.04}, "standard_errors": {}, "definitions": {"work_of_separation_J_per_m2": "The energy to part the interface into two relaxed slabs, with the film still strained.", "shortest_distance_across_A": "The shortest distance between an atom of the substrate and one of the film.", "contact_potential_eV": "The film's work function less the substrate's, on the bare faces that join."}, "search": ["the learned potential PET-MAD, with D3's dispersion, relaxed 32 placings, and has a work of separation of 2.06 J/m² for this one", "MoC ends, before relaxing and in one cell of its face, in C, Mo at 0.8 Å, C at 2.5 Å", "ScAs ends, before relaxing and in one cell of its face, in ScAs, ScAs at 2.7 Å"], "other_endings": [], "bonding": "shortest distance across 2.01 Å (As–C, the film's atom first); contacts within 1.17 times their covalent radii and 0.7 Å of both atoms' shortest: As–C 5.4 per nm² at 2.01–2.02 Å, Sc–C 9.5 per nm² at 2.16–2.70 Å, As–Mo 1.4 per nm² at 2.95 Å, Sc–Mo 5.4 per nm² at 3.01–3.04 Å", "structure": {"cell_A": [[8.459, 0.0, 0.0], [0.0, 8.726, 0.0], [0.0, 0.0, 38.4]], "symbols": "Mo C Mo C Mo C Mo C Mo C Mo C Mo C Mo C Mo C Mo C Mo C Mo C Mo C Mo C Mo C Mo C Mo C Mo C Mo C Mo C Mo C Mo C Mo C Mo C Mo C Mo C Mo C Mo C Mo C Mo C Mo C Mo C Mo C Mo C Mo C Mo C Mo C Mo C Mo C Mo C Mo C Mo C Mo C Mo C Mo C Sc As Sc As Sc As Sc As Sc As Sc As Sc As Sc As Sc As Sc As Sc As Sc As Sc As Sc As Sc As Sc As Sc As Sc As Sc As Sc As Sc As Sc As Sc As Sc As Sc As", "substrate_atoms": 90, "positions_from_the_learned_potential_A": [[8.46, 2.9, 7.34], [1.41, 1.45, 8.04], [8.46, 1.45, 9.76], [1.41, 0.0, 10.6], [0.0, 2.91, 12.28], [1.41, 1.45, 13.12], [0.0, 1.45, 14.78], [1.42, 0.01, 15.62], [0.01, 8.7, 17.26], [1.38, 1.42, 18.13], [8.46, 5.81, 7.34], [1.41, 4.36, 8.04], [8.46, 4.36, 9.76], [1.41, 2.91, 10.6], [0.0, 5.82, 12.28], [1.41, 4.36, 13.12], [0.0, 4.36, 14.79], [1.42, 2.9, 15.61], [0.0, 2.93, 17.25], [1.43, 4.37, 17.94], [8.46, 8.72, 7.34], [1.41, 7.27, 8.04], [8.46, 7.27, 9.76], [1.41, 5.82, 10.6], [0.0, 8.73, 12.28], [1.41, 7.27, 13.12], [0.0, 7.27, 14.79], [1.4, 5.82, 15.6], [0.01, 5.82, 17.34], [1.41, 7.28, 17.95], [2.82, 2.9, 7.34], [4.23, 1.45, 8.04], [2.82, 1.45, 9.76], [4.23, 0.0, 10.6], [2.82, 2.91, 12.28], [4.23, 1.45, 13.12], [2.83, 1.45, 14.81], [4.25, 8.72, 15.64], [2.84, 8.7, 17.33], [4.23, 1.45, 18.03], [2.82, 5.81, 7.34], [4.23, 4.36, 8.04], [2.82, 4.36, 9.76], [4.23, 2.91, 10.6], [2.82, 5.82, 12.28], [4.23, 4.36, 13.12], [2.82, 4.36, 14.8], [4.21, 2.92, 15.64], [2.81, 2.89, 17.34], [4.21, 4.39, 18.16], [2.82, 8.72, 7.34], [4.23, 7.27, 8.04], [2.82, 7.27, 9.76], [4.23, 5.82, 10.6], [2.82, 8.73, 12.28], [4.23, 7.27, 13.12], [2.83, 7.28, 14.79], [4.23, 5.82, 15.61], [2.8, 5.82, 17.26], [4.25, 7.24, 18.15], [5.64, 2.9, 7.34], [7.05, 1.45, 8.04], [5.64, 1.45, 9.76], [7.04, 0.0, 10.6], [5.64, 2.91, 12.28], [7.05, 1.45, 13.12], [5.64, 1.46, 14.81], [7.04, 0.01, 15.61], [5.66, 0.02, 17.34], [7.08, 1.49, 18.13], [5.64, 5.81, 7.34], [7.05, 4.36, 8.04], [5.64, 4.36, 9.76], [7.04, 2.91, 10.6], [5.64, 5.82, 12.28], [7.05, 4.36, 13.12], [5.64, 4.36, 14.79], [7.04, 2.9, 15.62], [5.62, 2.93, 17.34], [7.05, 4.35, 17.95], [5.64, 8.72, 7.34], [7.05, 7.27, 8.04], [5.64, 7.27, 9.76], [7.04, 5.82, 10.6], [5.64, 8.73, 12.28], [7.05, 7.27, 13.12], [5.64, 7.27, 14.8], [7.06, 5.81, 15.6], [5.67, 5.81, 17.26], [7.03, 7.26, 17.95], [4.24, 1.46, 30.88], [3.39, 7.56, 31.06], [3.39, 7.56, 28.25], [4.24, 1.45, 28.23], [4.24, 1.45, 25.51], [3.39, 7.56, 25.51], [3.43, 7.55, 22.8], [4.23, 1.46, 22.83], [4.23, 1.45, 20.15], [3.49, 7.47, 20.0], [5.93, 6.69, 30.88], [5.08, 4.07, 31.06], [5.08, 4.07, 28.25], [5.93, 6.69, 28.23], [5.93, 6.69, 25.51], [5.08, 4.07, 25.51], [5.04, 4.09, 22.79], [5.94, 6.73, 22.77], [6.07, 6.81, 20.0], [4.97, 4.15, 20.0], [0.85, 8.44, 30.88], [0.01, 5.82, 31.06], [0.01, 5.82, 28.25], [0.85, 8.43, 28.23], [0.85, 8.43, 25.51], [0.01, 5.82, 25.51], [0.01, 5.82, 22.85], [0.89, 8.43, 22.77], [0.96, 8.27, 20.03], [0.0, 5.81, 20.26], [2.54, 4.95, 30.88], [1.7, 2.33, 31.06], [1.7, 2.33, 28.25], [2.54, 4.94, 28.23], [2.54, 4.94, 25.51], [1.7, 2.33, 25.51], [1.67, 2.29, 22.79], [2.53, 4.91, 22.77], [2.4, 4.81, 20.0], [1.6, 2.2, 19.98], [7.62, 3.2, 30.88], [6.78, 0.58, 31.06], [6.77, 0.58, 28.25], [7.62, 3.2, 28.23], [7.62, 3.2, 25.51], [6.77, 0.58, 25.51], [6.8, 0.61, 22.79], [7.58, 3.21, 22.77], [7.51, 3.35, 20.03], [6.87, 0.7, 19.97]], "relaxed_positions_A": [[8.46, 2.9, 7.34], [1.41, 1.45, 8.04], [8.46, 1.45, 9.76], [1.41, 0.0, 10.6], [0.0, 2.91, 12.28], [1.41, 1.45, 13.12], [-0.0, 1.45, 14.79], [1.41, 0.01, 15.62], [-0.01, 8.7, 17.26], [1.39, 1.45, 18.07], [8.46, 5.81, 7.34], [1.41, 4.36, 8.04], [8.46, 4.36, 9.76], [1.41, 2.91, 10.6], [0.0, 5.82, 12.28], [1.41, 4.36, 13.12], [-0.0, 4.36, 14.79], [1.42, 2.91, 15.61], [0.01, 2.93, 17.26], [1.45, 4.4, 17.93], [8.46, 8.72, 7.34], [1.41, 7.27, 8.04], [8.46, 7.27, 9.76], [1.41, 5.82, 10.6], [0.0, 8.73, 12.28], [1.41, 7.27, 13.12], [0.0, 7.27, 14.79], [1.41, 5.82, 15.6], [0.0, 5.82, 17.31], [1.38, 7.31, 17.95], [2.82, 2.9, 7.34], [4.23, 1.45, 8.04], [2.82, 1.45, 9.76], [4.23, 0.0, 10.6], [2.82, 2.91, 12.28], [4.23, 1.45, 13.12], [2.82, 1.45, 14.8], [4.23, 8.72, 15.65], [2.82, 8.72, 17.32], [4.23, 1.45, 18.0], [2.82, 5.81, 7.34], [4.23, 4.36, 8.04], [2.82, 4.36, 9.76], [4.23, 2.91, 10.6], [2.82, 5.82, 12.28], [4.23, 4.36, 13.12], [2.82, 4.36, 14.8], [4.23, 2.91, 15.65], [2.82, 2.9, 17.32], [4.23, 4.39, 18.13], [2.82, 8.72, 7.34], [4.23, 7.27, 8.04], [2.82, 7.27, 9.76], [4.23, 5.82, 10.6], [2.82, 8.73, 12.28], [4.23, 7.27, 13.12], [2.82, 7.28, 14.79], [4.23, 5.82, 15.62], [2.8, 5.83, 17.26], [4.23, 7.25, 18.12], [5.64, 2.9, 7.34], [7.05, 1.45, 8.04], [5.64, 1.45, 9.76], [7.04, 0.0, 10.6], [5.64, 2.91, 12.28], [7.05, 1.45, 13.12], [5.64, 1.45, 14.8], [7.04, 0.0, 15.61], [5.64, 0.01, 17.32], [7.07, 1.46, 18.07], [5.64, 5.81, 7.34], [7.05, 4.36, 8.04], [5.64, 4.36, 9.76], [7.04, 2.91, 10.6], [5.64, 5.82, 12.28], [7.05, 4.36, 13.12], [5.64, 4.36, 14.79], [7.05, 2.9, 15.62], [5.64, 2.91, 17.32], [7.07, 4.33, 17.95], [5.64, 8.72, 7.34], [7.05, 7.27, 8.04], [5.64, 7.27, 9.76], [7.04, 5.82, 10.6], [5.64, 8.73, 12.28], [7.05, 7.27, 13.12], [5.64, 7.27, 14.8], [7.05, 5.81, 15.6], [5.66, 5.81, 17.26], [7.01, 7.24, 17.93], [4.23, 1.46, 30.93], [3.39, 7.56, 31.12], [3.39, 7.56, 28.31], [4.23, 1.45, 28.29], [4.23, 1.45, 25.57], [3.38, 7.56, 25.57], [3.43, 7.54, 22.84], [4.23, 1.45, 22.85], [4.23, 1.45, 20.16], [3.51, 7.49, 19.99], [5.92, 6.69, 30.93], [5.08, 4.07, 31.12], [5.08, 4.07, 28.31], [5.92, 6.69, 28.29], [5.92, 6.69, 25.57], [5.08, 4.07, 25.57], [5.04, 4.09, 22.84], [5.94, 6.72, 22.82], [6.08, 6.85, 20.06], [4.95, 4.14, 19.99], [0.85, 8.44, 30.93], [0.0, 5.82, 31.12], [0.0, 5.82, 28.31], [0.85, 8.43, 28.29], [0.85, 8.43, 25.57], [0.0, 5.82, 25.57], [0.0, 5.82, 22.88], [0.88, 8.42, 22.82], [0.98, 8.25, 20.1], [0.0, 5.82, 20.26], [2.54, 4.95, 30.93], [1.69, 2.33, 31.12], [1.69, 2.33, 28.31], [2.54, 4.94, 28.29], [2.54, 4.94, 25.57], [1.69, 2.33, 25.57], [1.68, 2.29, 22.85], [2.52, 4.91, 22.82], [2.38, 4.78, 20.06], [1.59, 2.18, 19.94], [7.61, 3.2, 30.93], [6.77, 0.58, 31.12], [6.77, 0.58, 28.31], [7.61, 3.2, 28.29], [7.61, 3.2, 25.57], [6.77, 0.58, 25.57], [6.78, 0.61, 22.85], [7.59, 3.21, 22.82], [7.48, 3.38, 20.1], [6.87, 0.73, 19.94]], "largest_force_eV_per_A": 0.055}, "notes_on_the_results": {"warnings": ["ScAs has few states at its Fermi level, which its faces, strain or doping can therefore move, and it's calculated without spin–orbit coupling."]}, "run_times": ["structure search with the learned potential PET-MAD and D3 (140 atoms): 178 s on 16 vCPUs (AMD EPYC).", "r²SCAN+rVV10 relaxation of a slab in our DFT code, 3 runs (50 to 140 atoms): 31 to 338 s each on 16 vCPUs (AMD EPYC).", "r²SCAN+rVV10 single point of a slab in our DFT code, 2 runs (90 to 140 atoms): 117 to 350 s each on 60 vCPUs (AMD EPYC).", "r²SCAN+rVV10 single point of a slab in our DFT code (50 atoms): 161 s on 16 vCPUs (AMD EPYC)."]}